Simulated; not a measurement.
{"molecule": "IrH2Cl", "what": "The cross section and rate for the ionisation of chlorodihydridoiridium by electrons, with its polarisability, in the gas", "formula": "H2ClIr", "about": "Each species is calculated as one molecule in vacuum, in its lowest form found. Molecules are chosen to fill series, and some have never been made.", "series": ["The ions of MH2Cl, in the gas", "The ions of IrClX2, in the gas", "The ions of IrH2X, in the gas", "The ions of IrHₙCl, in the gas", "The ions of IrH₃₋ₙClₙ, in the gas", "The ions of IrH2Clₙ, in the gas"], "method": {"structure": "The lowest form found of the neutral, a singlet, from starts that the learned potential OrbMol-v2 proposed. It was relaxed in ωB97X-D3(BJ), in PySCF.", "cross_section": "The binary-encounter-Bethe (BEB) model of Kim and Rudd (Phys. Rev. A 50, 3954), a formula with no fitted constant, on the binding and kinetic energies of Hartree–Fock orbitals from PySCF 2.15.1. Those are in def2-TZVP. The level with the largest share (91%) of the orbital that ωB97X-D3(BJ)'s ion lacks is moved to ωB97M-V's vertical ionisation energy, as is any that lies above that, and the others keep Hartree–Fock's energies, which are often too deep. The rates depend strongly on those levels, so they're rougher than the peak. It's the total over all the ions that a collision gives, but leaves out excitation followed by autoionisation. Orbitals of like energies are listed together. Atoms beyond Ne have that basis uncontracted, and SBKJC core potentials, after Huo and Kim (Chem. Phys. Lett. 319, 576). Ionisation from those cores is left out.", "on_G₀W₀'s_levels": "The same sum, on ωB97X-D3(BJ)'s orbitals in that basis, with their binding energies from PySCF's G₀W₀ (density-fitted, by analytic continuation), and with no level moved. Each estimates a band of the photoelectron spectrum, without spin–orbit coupling, though beyond about 20 eV a real band often breaks up into satellites. Levels that DFT puts deeper than 40 eV only keep DFT's energies, and are marked so. A level's make-up is Löwdin's, in the free atoms' orbitals.", "dipole_and_polarisability": "ωB97M-V without its VV10 term, in PySCF, with all electrons in x2c-TZVPPall and diffuse functions. The polarisability is the electronic part alone, from the dipole in small static fields."}, "checks_against_measurements": ["On 1 measured peak cross section of a transition metal's compound, BEB on Hartree–Fock's levels is off by 0.30 Å² (2.0%), but that is too few to judge. BEB on G₀W₀'s levels is off by 9.7%.", "The rates, and the cross sections away from the peak, aren't checked.", "On 23 measured first photoelectron bands of transition metals' compounds (mostly closed shells), G₀W₀ is off by a mean of 0.25 eV (2.6%) and at most 0.7 eV, which passes the limit of 5% that was set beforehand. Their deeper levels aren't checked.", "On 16 measured polarisabilities (of hydrides, halides, three metallocenes and OsO4), ωB97M-V is off by a mean of 0.31 Å³ (3.6%), which passes the limit of 6% that was set beforehand, as do its trends. It had no case like this one, so this counts as unchecked."], "vertical_ionisation_energy_eV": {"ωB97M-V": 9.2, "PBE0-D3(BJ)": 9.11, "r²SCAN-D4": 9.0, "B2GP-PLYP-D3(BJ)": 9.17, "CCSD(T)": 9.2}, "Hartree–Fock_orbitals_[binding_eV,kinetic_eV,electrons]": [[10.6, 42.7, 4, "moved to the ionisation energy"], [11.9, 57.5, 2], [13.4, 30.2, 2], [13.8, 38.6, 2], [13.9, 28.2, 2], [14.1, 36.3, 2], [14.4, 31.2, 2], [28.7, 15.7, 2], [67.2, 59.9, 6], [114.6, 45.6, 2]], "BEB_cross_section_Å²": {"10 eV": 0.211, "12 eV": 0.768, "15 eV": 2.0, "20 eV": 4.57, "30 eV": 7.72, "50 eV": 10.1, "70 eV": 10.4, "100 eV": 10.1, "200 eV": 7.94, "500 eV": 4.65, "1000 eV": 2.82}, "its_peak": {"eV": 70, "Å²": 10.4}, "BEB_rate_coefficient_for_Maxwellian_electrons_m³_per_s": {"kT = 2 eV": {"value": 4e-16, "with_the_methods'_highest_and_lowest_ionisation_energies": [4e-16, 4.4e-16]}, "kT = 3 eV": {"value": 2.8e-15, "with_the_methods'_highest_and_lowest_ionisation_energies": [2.8e-15, 3.1e-15]}, "kT = 5 eV": {"value": 1.7e-14, "with_the_methods'_highest_and_lowest_ionisation_energies": [1.7e-14, 1.8e-14]}, "kT = 10 eV": {"value": 8e-14, "with_the_methods'_highest_and_lowest_ionisation_energies": [8e-14, 8.2e-14]}}, "on_G₀W₀'s_levels": {"G₀W₀_levels_[binding_eV,kinetic_eV,electrons,make-up]": [[9.3, 47.8, 4, "62% Ir 5d, 35% Cl 3p"], [9.9, 55.7, 2, "99% Ir 5d"], [12.3, 30.5, 4, "63% Cl 3p, 33% Ir 5d"], [13.4, 38.1, 2, "58% Ir 5d, 40% H 1s"], [13.5, 28.4, 2, "49% H 1s, 30% Ir 5d"], [13.6, 27.8, 2, "67% Cl 3p"], [24.5, 15.9, 2, "91% Cl 3s"], [59.8, 60.4, 6, "99% Ir 5p", "DFT's"], [102.9, 46.7, 2, "98% Ir 5s", "DFT's"]], "BEB_cross_section_Å²": {"10 eV": 0.192, "12 eV": 0.893, "15 eV": 2.59, "20 eV": 5.43, "30 eV": 8.84, "50 eV": 11.2, "70 eV": 11.6, "100 eV": 11.1, "200 eV": 8.69, "500 eV": 5.06, "1000 eV": 3.06}, "its_peak": {"eV": 68, "Å²": 11.6}, "BEB_rate_coefficient_for_Maxwellian_electrons_m³_per_s": {"kT = 2 eV": 4.7e-16, "kT = 3 eV": 3.4e-15, "kT = 5 eV": 2e-14, "kT = 10 eV": 9.2e-14}, "agreement": "Its first level, at 9.25 eV, is 2% below ωB97M-V's vertical ionisation energy without its spin–orbit shift. Its peak is 11% above that on Hartree–Fock's levels, and its rate at kT = 3 eV is 20% above theirs."}, "in_ωB97M-V": {"dipole_moment_D": 2.76, "mean_polarisability_Å³": 8.02}, "atoms_in_ωB97X-D3(BJ)_Å": "Ir 0.000 0.000 0.000; H 0.457 -0.677 -1.295; H 1.473 0.299 0.290; Cl -0.328 -1.737 1.281", "run_times": ["ωB97X-D3(BJ) relaxations of a neutral species, with its vibrations, and its single points in four functionals and with spin–orbit coupling, and its ions at that structure, its Hartree–Fock orbitals and its dipole in small fields, in PySCF (4 atoms): 873 s on 4 vCPUs (Intel Xeon).", "a repeat of a neutral's Hartree–Fock orbitals, in PySCF (4 atoms): 10 s on 16 vCPUs (Intel Xeon).", "ωB97X-D3(BJ) single points of a neutral and its cation, with the neutral's Hartree–Fock orbitals and G0W0 levels, in PySCF (4 atoms): 26 s on 4 vCPUs (AMD EPYC)."]}